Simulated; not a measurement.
{"formula": "C31H16BF13N2", "space_group": "P1", "property": "refractive index and optical absorption", "method": {"name": "r²SCAN+rVV10 by independent particles, moved to HSE06's gap, without excitons, local fields, phonons or spin–orbit coupling", "program": "dft", "known_error": "In our tests on three crystals of molecules or rare-gas atoms the refractive index was 6 to 9% too high, partly because their relaxed cells are denser than the measured ones."}, "notes": ["Local fields, which are strong in a molecule or a molecular ion, would lower the index most along its bonds, and can halve the birefringence.", "The onsets rest on HSE06's gap, which is too narrow in such crystals, and leave out excitons, which lower a real edge and so take back much of that error, or reverse it. In our two tests, that gap lay 0.3 and 0.4 eV above the measured edge of absorption."], "caution": "The crystal's structure or ground state is in some doubt; see the notes after the results.", "structure": {"cell": {"a": 7.189, "b": 9.824, "c": 9.965, "alpha": 92.05, "beta": 100.52, "gamma": 109.82}, "sites": [["C", "1a", 0, 0, 0], ["C", "1a", 0.0101, 0.9021, 0.7983], ["C", "1a", 0.0367, 0.5251, 1.0026], ["C", "1a", 0.0635, 0.0871, 0.1326], ["C", "1a", 0.0894, 0.4132, 0.9502], ["C", "1a", 0.0977, 0.8889, 0.6868], ["C", "1a", 0.1787, 0.2625, 0.3807], ["C", "1a", 0.1985, 0.6495, 0.0929], ["C", "1a", 0.237, 0.3541, 0.515], ["C", "1a", 0.2496, 0.1091, 0.2195], ["C", "1a", 0.2936, 0.9793, 0.6813], ["C", "1a", 0.3065, 0.1959, 0.3431], ["C", "1a", 0.3703, 0.8763, 0.4583], ["C", "1a", 0.4186, 0.9759, 0.586], ["C", "1a", 0.5864, 0.1603, 0.755], ["C", "1a", 0.6011, 0.0882, 0.635], ["C", "1a", 0.6284, 0.7297, 0.7247], ["C", "1a", 0.692, 0.4043, 0.8867], ["C", "1a", 0.7405, 0.2881, 0.8374], ["C", "1a", 0.7451, 0.5658, 0.3512], ["C", "1a", 0.7844, 0.7124, 0.336], ["C", "1a", 0.8025, 0.9056, 0.9408], ["C", "1a", 0.806, 0.841, 0.8162], ["C", "1a", 0.8207, 0.5253, 0.4756], ["C", "1a", 0.8389, 0.5221, 0.9695], ["C", "1a", 0.8973, 0.8156, 0.4457], ["C", "1a", 0.9424, 0.2962, 0.8669], ["C", "1a", 0.937, 0.6307, 0.5825], ["C", "1a", 0.9334, 0.1516, 0.1734], ["C", "1a", 0.9775, 0.7779, 0.5706], ["C", "1a", 0.9916, 0.2401, 0.2959], ["H", "1a", 0.2435, 0.4154, 0.9765], ["H", "1a", 0.2584, 0.8953, 0.3787], ["H", "1a", 0.3105, 0.7617, 0.4753], ["H", "1a", 0.3498, 0.0581, 0.1901], ["H", "1a", 0.4499, 0.2116, 0.4103], ["H", "1a", 0.5063, 0.8945, 0.4167], ["H", "1a", 0.4905, 0.7234, 0.7595], ["H", "1a", 0.5385, 0.4019, 0.8595], ["H", "1a", 0.6111, 0.7537, 0.6181], ["H", "1a", 0.641, 0.622, 0.7259], ["H", "1a", 0.6726, 0.8866, 0.9869], ["H", "1a", 0.7308, 0.1198, 0.5873], ["H", "1a", 0.7887, 0.1351, 0.1072], ["H", "1a", 0.8, 0.6115, 1.0072], ["H", "1a", 0.8915, 0.2914, 0.3251], ["H", "1a", 0.9826, 0.2081, 0.8276], ["B", "1a", 0.3492, 0.0942, 0.9286], ["N", "1a", 0.1241, 0.9981, 0.9133], ["N", "1a", 0.4011, 0.0938, 0.7834], ["F", "1a", 0.12, 0.292, 0.6039], ["F", "1a", 0.1304, 0.7533, 0.1328], ["F", "1a", 0.2192, 0.4861, 0.5008], ["F", "1a", 0.282, 0.6064, 0.2093], ["F", "1a", 0.3514, 0.7146, 0.0296], ["F", "1a", 0.3783, 0.2323, 0.985], ["F", "1a", 0.4295, 0.3795, 0.5787], ["F", "1a", 0.4728, 0.0338, 0.0124], ["F", "1a", 0.6374, 0.4655, 0.2475], ["F", "1a", 0.7149, 0.7529, 0.2171], ["F", "1a", 0.7837, 0.3853, 0.4921], ["F", "1a", 0.9276, 0.9551, 0.4297], ["F", "1a", 1.0117, 0.588, 0.6989]], "relaxed_in": "r²SCAN+rVV10", "starting_structure": "a measured one from the Crystallography Open Database"}, "values": {"refractive_index_at_long_wavelengths": 1.88, "electronic_permittivity": 3.58, "refractive_index_at_589_nm": 2.98, "refractive_index_at_589_nm_by_polarisation": {"at 31° from b": 1.69, "at 51° from c": 2.14, "at 35° from a": 5.12}, "birefringence_at_long_wavelengths": 0.432, "birefringence_at_589_nm": 3.437, "abbe_number": null, "onset_of_direct_absorption_at_1_per_μm_eV": 2.04, "onset_above_band_gap_eV": 0.0, "onset_of_direct_absorption_at_10_per_μm_eV": 2.09, "direct_absorption_at_589_nm_per_μm": 13, "efficiency_of_an_ideal_solar_cell_0.5_μm_thick_by_direct_absorption_percent": 11.2}, "ground_state": {"method": "r²SCAN+rVV10", "program": "dft", "energy_above_hull_meV_per_atom": 312, "magnetic_order": "none"}, "notes_on_the_results": {"notes": ["Every transition is moved up by 0.43 eV, which makes the least direct gap 2.04 eV, as in HSE06. That is also its band gap.", "The transition across r²SCAN+rVV10's least direct gap, at Γ, is weak: its Kane energy 2|p|²/m is 0.93 eV, as a mean over polarisations. The first transition at that point whose mean Kane energy is 1 eV or more lies 1.86 eV higher. But absorption is strong just above that gap, so the transition across the least direct gap doesn't describe the edge.", "Some polarisation reaches 1 per μm at 2.04 eV, but from 2.36 to 3.06 eV none does, and only at 3.30 eV do they all. The first polarisation lies at 36° from a and the last at 48° from a, 15° apart. In between, the strongest absorption falls back to 0.00 per μm, at 2.46 eV.", "Up to 9 eV, the mean ε₂, smoothed by 0.1 eV, has 7 peaks, of which the lowest in energy and the most prominent are 6.3 at 2.2 eV, 2.8 at 3.4 eV, 2.5 at 3.9 eV and 4.3 at 5.6 eV.", "Light of 589 nm lies above the direct gap, so the index there is the real part of a complex one, which we haven't tested and which can change fast with the wavelength. The mean index doesn't rise from 656 nm to 486, where it is 2.28 and 1.31, so it has no Abbe number.", "The mean indices, the absorption, its onsets and the efficiency are from n and k averaged over the three principal polarisations, whose permittivities are the eigenvalues of the complex tensor. The electronic permittivity is the mean of those eigenvalues in the static limit, and so needn't be the mean index squared. At 589 nm the three polarisations have indices of 1.69, 2.14 and 5.12, and coefficients 4πk/λ of 0.18, 0.17 and 39 per μm. The onsets that are given for single polarisations are for linear ones, which needn't be these. Where the polarisations differ much, a real film or powder can be far from their mean, depending on its grains' size and orientation.", "Sunlight (AM1.5G) offers 13.6 mA/cm² above the band gap of 2.04 eV, of which a film 500 nm thick on a mirror, with no reflection at its front, absorbs 7.1. With only the radiative loss of a perfect absorber with that gap, a film's efficiency would be 11.2%.", "At photon energies where a polarisation has a negative ε₁ and an ε₂ under 0.05, it reflects light and hardly absorbs it, so its k counts as zero in the absorption, the onsets and the efficiency. That holds for a uniform film, and for these smeared lines, which have no far tails. Lines with tails could absorb much of that light, and so could a film of very fine grains, unless all three ε₁ are negative. Counting that k would raise the efficiency from 11.2 to 18.6%. Part of the solar current comes from photon energies at which a polarisation has a negative ε₁, and a flat face would reflect over 90% of its light. Leaving those k out would lower the efficiency from 11.2 to 10.1%.", "The remaining notes are on the crystal's structure and ground state.", "In our tests on crystals of molecules, so narrow a gap in r²SCAN+rVV10 was typically 25 to 40% narrower than HSE06's, which may itself be too narrow."]}, "run_times": {"this_property": ["HSE06 single point with band energies (63 atoms, 18 k-points, bands at 6 k-points): 81 s on 32 vCPUs (Intel Xeon).", "r²SCAN+rVV10 single point with independent-particle optics (63 atoms, 36 k-points, 277 bands, k·p interpolation between the k-points): 2.5 min on 16 vCPUs (Intel Xeon).", "r²SCAN+rVV10 single point with independent-particle optics (63 atoms, 36 k-points, 1 k-point for the optics, 82 empty bands): 70 s on 16 vCPUs (Intel Xeon).", "Together these used 1.7 vCPU-hours."]}}